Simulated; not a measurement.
{"formula": "Mg3SnTe4", "space_group": "I-42m", "property": "band gap", "method": {"name": "HSE06, without phonons or spin–orbit coupling, but for the values that name the coupling", "program": "dft", "known_error": "In our tests on 150 semiconductors to which it gave 1 to 4 eV, HSE06 missed the measured gap by 0.3 eV on average, and was up to about 1 eV too narrow in ionic ones."}, "notes": ["HSE06's band edges were sought on its k-mesh, at points where the ground state's bands lie at or near their edges, and where its own levels pointed to a narrower gap. So a place that symmetry doesn't fix is usually taken from those bands, and is only rough.", "The change that spin–orbit coupling makes to the gap is from HSE06 made self-consistent with it.", "Coordinates of k are in the reciprocal axes of the conventional cell."], "values": {"band_gap_eV": 1.43, "gap_type": "indirect", "valence_top_at": "zone-boundary point k = (0.5, 0, 0.5)", "conduction_bottom_at": "Γ", "least_direct_gap_eV": 2.1, "least_direct_gap_at": "near k = (0.56, 0, 0)", "band_gap_with_spin_orbit_eV": 1.4, "least_direct_gap_with_spin_orbit_eV": 2.01}, "structure": {"cell": {"a": 6.629, "c": 13.143}, "sites": [["Mg", "2a", 0, 0, 0], ["Mg", "4d", 0, 0.5, 0.25], ["Sn", "2b", 0, 0, 0.5], ["Te", "8i", 0.2301, 0.2301, 0.1338]], "relaxed_in": "r²SCAN+rVV10", "starting_structure": "a calculated one from the Alexandria database"}, "ground_state": {"method": "r²SCAN+rVV10", "program": "dft", "energy_above_hull_meV_per_atom": 121, "band_gap_eV": 1.1, "band_gap_with_spin_orbit_eV": 1.08, "magnetic_order": "none"}, "run_times": {"this_property": ["HSE06 single point with band energies, 2 runs (8 atoms): 11 s (16 k-points, bands at 3 k-points) and 33 s (75 k-points, bands at 5 k-points) on 16 vCPUs.", "HSE06+SOC single point with band energies (8 atoms, 16 k-points, bands at 3 k-points): 56 s on 16 vCPUs (AMD EPYC).", "Together these used 27 vCPU-minutes."]}}